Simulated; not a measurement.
{"material": "amorphous Si₉₅N₅ at 2.368 g/cm³", "nominal_atomic_percent": {"N": 5.0, "Si": 95.0}, "how_its_cells_were_made": "Learned potentials (NEPs) cooled 6 melts of about 99 atoms (starting temperature 1900 to 2200 K) at 3.3 to 57 K/ps, at the stated density. Of several coolings of each, the amorphous one of lowest energy was annealed by the learned potential PET-MAD. The amorphous ones were 6 from NEP89. VASP, in r²SCAN+rVV10 without spin, then relaxed each glass's atoms at 0 K. Springs hindered gas molecules from forming while it was hot. The density is an input. So fast a quench leaves far more dangling bonds than a real film has, and the composition may really crystallise or unmix.", "cell": "Number 2 of 6. One cell's values scatter about the glass's.", "atoms_in_the_cell": {"N": 6, "Si": 95}, "structure": {"method": "A learned potential's quench, last relaxed in r²SCAN+rVV10 by our DFT code.", "cubic_cell_side_angstrom": 12.45, "positions_angstrom": {"N": [[6.89, 5.14, 1.83], [9.17, 11.35, 3.8], [1.23, 11.38, 5.15], [4.27, 10.18, 1.48], [5.78, 7.61, 0.6], [1.36, 5.53, 5.42]], "Si": [[12.15, 2.06, 4.77], [1.15, 5.49, 10.59], [1.99, 2.6, 4.42], [7.58, 9.28, 6.89], [7.13, 7.72, 11.88], [12.16, 8.62, 6.87], [7.56, 7.16, 9.59], [12.39, 12.43, 10.23], [0.04, 7.5, 3.25], [11.59, 5.48, 9.41], [5.99, 7.87, 8.02], [8.94, 10.74, 9.97], [5.43, 5.96, 1.22], [6.47, 10.22, 5.07], [8.84, 0.08, 6.56], [1.09, 7.28, 5.38], [5.72, 9.19, 1.49], [9.27, 2.08, 9.61], [2.71, 1.24, 8.06], [2.83, 0.97, 0.6], [2.73, 6.2, 8.8], [4.17, 7.93, 3.82], [6.42, 8.46, 3.54], [8.81, 2.1, 2.29], [0.45, 0.28, 2.31], [9.12, 7.15, 0.54], [10.23, 11.14, 5.18], [3.15, 9.82, 7.19], [4.03, 5.73, 3.17], [4.76, 0.45, 7.37], [1.04, 10.59, 11.03], [1.02, 10.69, 6.77], [9.9, 0.64, 0.61], [6.17, 3.75, 8.84], [1.92, 4.88, 6.98], [8.11, 5.07, 8.65], [6.97, 1.87, 10.05], [2.09, 5.84, 0.21], [9.54, 2.15, 7.3], [6.69, 3.26, 5.15], [10.46, 8.75, 11.98], [9.12, 10.3, 2.44], [9.62, 4.88, 0.08], [3.76, 8.4, 8.91], [3.17, 9.72, 2.77], [4.8, 6.28, 6.78], [3.28, 7.92, 5.89], [4.41, 11.72, 0.62], [7.25, 10.06, 11.44], [5.12, 10.97, 10.97], [0.66, 5.51, 2.06], [10.62, 10.78, 0.79], [9.96, 8.92, 6.01], [7.75, 12.07, 4.56], [11.39, 4.06, 1.47], [5.34, 2.67, 6.89], [12.25, 12.12, 4.43], [5.66, 5.35, 4.8], [10.5, 3.28, 3.48], [7.42, 5.79, 3.38], [6.22, 0.48, 1.42], [8.7, 7.99, 2.71], [7.33, 10.88, 1.12], [11.8, 2.04, 7.03], [0.12, 8.46, 11.04], [3.4, 2.58, 9.86], [6.51, 2.2, 12.3], [0.46, 10.95, 0.84], [1.16, 9.04, 1.89], [5.97, 12.32, 9.22], [8.59, 4.14, 6.44], [11.86, 1.84, 0.93], [2.79, 11.47, 4.29], [10.31, 7.37, 4.23], [0.56, 0.24, 8.01], [2.05, 8.11, 12.37], [9.46, 5.15, 4.5], [4.23, 2.51, 12.06], [7.77, 3.83, 1.01], [10.09, 0.22, 10.72], [2.62, 0.94, 2.94], [4.13, 4.82, 12.12], [1.24, 3.25, 10.21], [3.2, 9.57, 10.86], [11.63, 7.79, 8.99], [4.3, 4.74, 9.75], [7.74, 11.25, 8.13], [0.9, 1.52, 11.68], [1.94, 4.83, 3.88], [6.93, 1.46, 3.48], [0.21, 3.83, 8.17], [9.74, 4.33, 10.22], [3.05, 2.94, 6.5], [4.5, 11.18, 5.88], [9.57, 8.53, 9.77]]}}, "density": {"method": "It's an input.", "g_per_cm3": 2.37}, "pressure": {"method": "The static pressure at that density, in r²SCAN+rVV10 by our DFT code.", "known_error": "It was within 1.5 GPa of VASP's in 19 films. It depends on the quench, and isn't a prediction of a deposited film's stress.", "gpa": 1.8}, "thermal_conductivity": {"method": "Calculated by the harmonic theory of Allen and Feldman, in r²SCAN+rVV10 without spin, by our plane-wave PAW DFT code. That relaxed the cell's atoms again at its volume, to 0.003 eV/Å, and found its force constants by perturbation theory, at 500 eV and the k-point (¼, ¼, ¼). They were interpolated to 4×4×4 wavevectors. The long-ranged forces of the Born charges are left out in this cell, where the filled and empty levels at that k-point, which may be a defect's, lie within 0.5 eV, and the levels there are smeared by 0.05 eV. A mode's diffusivity sums its couplings to the others by the heat flux, and we gave that sum's delta function a Gaussian's standard deviation of 1.2 meV, which is four spacings of the lower half of the modes. The modes have Bose–Einstein statistics, and the structure is frozen at every temperature. Anharmonicity, the long free paths of sound waves, any electrons' heat and a film's interfaces are left out.", "known_error": "It failed its check, and can read far too low. For 17 films of silicon nitride, silicon and carbon at room temperature, it gave a median 0.7 of the measured value, and 0.4 to 1.0 for eight in ten. It told them apart no better than one constant does. Hydrogenated silicon came out at a third of the measured value, and a bulk diamond-like carbon at under a tenth. Three carbon films read 0.8 to 1.5 at room temperature, and 0.4 to 0.9 at 100 K.", "cautions": ["Some of these results are doubtful; see the notes after them."], "at_300_k_w_per_m_k": 0.812, "along_x_y_and_z_at_300_k_w_per_m_k": [0.752, 0.83, 0.855], "by_temperature_w_per_m_k": {"100 K": 0.473, "150 K": 0.632, "200 K": 0.723, "250 K": 0.778, "300 K": 0.812, "400 K": 0.85, "500 K": 0.869, "600 K": 0.88}, "notes_on_the_results": {"cautions": ["In this cell, halving or doubling the Gaussian changes the value at 300 K by 12%.", "In this cell, halving or doubling the Gaussian changes the value at 100 K by 17%."]}}, "run_times": ["r²SCAN+rVV10 relaxation, perturbation theory and Allen–Feldman sums in our DFT code (101 atoms): 1,598 s on 16 vCPUs (AMD EPYC)."]}